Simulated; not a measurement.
{"material": "Al0.67Sc0.33N with In on 2.08% of the cation sites, stress-free", "wanted": "its permittivity, stiffness and piezoelectric constants", "series": ["Wurtzites with 1 In on cation sites, in a cell of 48 formula units, stress-free: the host changes", "Al0.67Sc0.33N with 1 X on cation sites, in a cell of 48 formula units, stress-free: the element X changes", "Al0.67Sc0.33N with n In on cation sites, in a cell of 48 formula units, stress-free: the number n changes"], "method": "Plane-wave PAW DFT in our DFT code, at 0 K, in a neutral periodic cell of 48 formula units, Al31Sc16InN48, with a smooth cutoff centred at 570 eV (510 in HSE06). Structures were searched with the learned potential PET-MAD, and relaxed on the forces of r²SCAN+rVV10. The cations are in one fixed quasi-random arrangement. The cell's a and c are relaxed, and it keeps its hexagonal shape. Values in r²SCAN, PBEsol, LDA and HSE06 are each relaxed again in that functional, on its own lattice. Gaps are between the last filled and the first empty level on four k-points that include Γ, after a search for lower electronic states. Optical permittivities and Born charges are by perturbation theory, on k-points that our DFT code refines. The ions' harmonic response, the stiffness and the Berry phases are by finite differences on the k-point (¼, ¼, ¼), and in HSE06 on those four points.", "definitions": "Permittivities are relative and at fixed strain, stiffnesses are at fixed field, and piezoelectric constants are the proper ones. All are those of one domain, with no part from moving walls, hopping defects or a change of phase. Axis 3 is c, from a cation to the anion that it bonds along c, and the tensors are averaged about it. d33f = e33/C33 and e31f = e31 − e33·C13/C33 are a clamped film's, kt² = e33²/(e33² + ε₀·ε33·C33), and the sound speed is the longitudinal one at open circuit. The effective polar frequency is that at which one vibration with all the Born charges' strength would give the ions' part of the permittivity. The shifts are means along axis 3, for a field or a strain along it, and linearity is tested only there. Coordinations are Hoppe's effective ones.", "known_errors": ["Mean errors of r²SCAN+rVV10 against measurements at room temperature, with marks that were set beforehand: undoped wurtzites' stiffness, 5% on 15 values (mark 10%); undoped wurtzites' piezoelectric constants, 17% on 6 values (mark 20%); undoped wurtzites' static permittivity, 8% on 5 values (mark 15%); AlScN's stiffness, 5% on 14 values (mark 10%) and 8% on 6 changes with doping (mark 50%); AlScN's piezoelectric constants e, 10% on 11 values (mark 20%) and 22% on 2 changes with doping (mark 50%); AlScN's piezoelectric constants d, 13% on 7 values (mark 30%); d33 in wurtzite alloys other than AlScN, 57% on 4 values (mark 30%), which misses; their gain in d33, 37% on 6 changes with doping (mark 50%); AlN alloys' coupling, 36% on 7 values (mark 30%) and 65% on 2 changes with doping (mark 50%), which misses; AlN alloys' sound speed, 6% on 5 values (mark 7%) and 20% on 3 changes with doping (mark 50%); AlN alloys' static permittivity, 19% on 8 values (mark 20%); wurtzites' optical permittivity, 12% on 11 values (mark 10%) and 37% on 5 changes with doping (mark 50%), which misses.", "For AlN and its alloys alone, the sizes were off by these amounts: static permittivity −35 to +15% (9 values); constants e −13 to +24% (14 values); constants d −22 to +28% (9 values); coupling −4 to +94% (7 values); stiffness −16 to +14% (19 values); optical permittivity −6 to −3% (3 values).", "Most alloys' measured values are films' or resonators', and laboratories differ by up to about half, so that error may not all be the method's. Strained films, GaN's piezoelectric constants and hosts other than AlN, GaN and ZnO weren't checked against measurements.", "Against denser k-meshes, in three alloys, the semilocal permittivities, stiffnesses and e33 moved by 0.2% at most, and the shears' e by under 2%.", "In 8 polar cells VASP, along our DFT code's patterns of shifts, differed on average by 12.6% in the ions' part of ε33, 1.2% in e33 and 0.3% in C33.", "In 12 nitride alloys, the standard deviation between two or three quasi-random arrangements was 0 to 8% in e33, 1 to 12% in d33f and 0 to 5% in ε33."], "phases": {"wurtzite": {"static_permittivity_33": {"r²SCAN+rVV10": 12.93, "r²SCAN": 12.89, "PBEsol": 13.9, "LDA": 13.74, "HSE06": 12.75}, "static_permittivity_11": {"r²SCAN+rVV10": 9.49, "r²SCAN": 9.54, "PBEsol": 10.06, "LDA": 9.87, "HSE06": 9.3}, "optical_permittivity_33": {"r²SCAN+rVV10": 5.26, "r²SCAN": 5.24, "PBEsol": 5.77, "LDA": 5.71, "HSE06": 5.0}, "optical_permittivity_11": {"r²SCAN+rVV10": 5.01, "r²SCAN": 4.99, "PBEsol": 5.45, "LDA": 5.4, "HSE06": 4.77}, "e33_C_per_m2": {"r²SCAN+rVV10": 2.5, "r²SCAN": 2.39, "PBEsol": 2.64, "LDA": 2.81, "HSE06": 2.49}, "e31_C_per_m2": {"r²SCAN+rVV10": -0.74, "r²SCAN": -0.7, "PBEsol": -0.76, "LDA": -0.81, "HSE06": -0.72}, "e15_C_per_m2": {"r²SCAN+rVV10": -0.25, "r²SCAN": -0.24, "PBEsol": -0.26, "LDA": -0.27, "HSE06": -0.24}, "d33_pm_per_V": {"r²SCAN+rVV10": 22.5, "r²SCAN": 20.4, "PBEsol": 29.0, "LDA": 32.4, "HSE06": 22.3}, "d31_pm_per_V": {"r²SCAN+rVV10": -8.2, "r²SCAN": -7.4, "PBEsol": -10.5, "LDA": -11.6, "HSE06": -8.0}, "d15_pm_per_V": {"r²SCAN+rVV10": -2.5, "r²SCAN": -2.4, "PBEsol": -2.7, "LDA": -2.7, "HSE06": -2.3}, "d33f_pm_per_V": {"r²SCAN+rVV10": 11.97, "r²SCAN": 11.23, "PBEsol": 14.21, "LDA": 15.0, "HSE06": 12.0}, "e31f_C_per_m2": {"r²SCAN+rVV10": -2.34, "r²SCAN": -2.17, "PBEsol": -2.64, "LDA": -2.92, "HSE06": -2.32}, "thickness_coupling_kt2_percent": {"r²SCAN+rVV10": 20.7, "r²SCAN": 19.0, "PBEsol": 23.4, "LDA": 25.7, "HSE06": 20.9}, "C33_GPa": {"r²SCAN+rVV10": 208, "r²SCAN": 212, "PBEsol": 186, "LDA": 188, "HSE06": 208}, "C11_GPa": {"r²SCAN+rVV10": 309, "r²SCAN": 308, "PBEsol": 292, "LDA": 306, "HSE06": 311}, "C12_GPa": {"r²SCAN+rVV10": 150, "r²SCAN": 146, "PBEsol": 147, "LDA": 158, "HSE06": 148}, "C13_GPa": {"r²SCAN+rVV10": 134, "r²SCAN": 131, "PBEsol": 132, "LDA": 141, "HSE06": 133}, "C44_GPa": {"r²SCAN+rVV10": 101, "r²SCAN": 100, "PBEsol": 95, "LDA": 99, "HSE06": 103}, "sound_speed_along_c_km_per_s": {"r²SCAN+rVV10": 8.67, "r²SCAN": 8.69, "PBEsol": 8.33, "LDA": 8.4, "HSE06": 8.68}, "gap_eV": {"r²SCAN+rVV10": 3.78, "r²SCAN": 3.82, "PBEsol": 3.29, "LDA": 3.23, "HSE06": 4.68}, "lattice_constants_A": {"r²SCAN+rVV10": [3.269, 5.014], "r²SCAN": [3.272, 5.032], "PBEsol": [3.275, 4.996], "LDA": [3.252, 4.941], "HSE06": [3.27, 5.014]}, "what_explains_them_in_r²SCAN+rVV10": {"c_over_a": 1.534, "mean_u": 0.3944, "least_and_most_buckling_of_a_column_A": [0.35, 0.63], "volume_per_cation_site_A3": 23.21, "density_g_per_cm3": 3.493, "by_element": {"Al": {"coordination": 4.0, "bond_A": 1.909, "bader_charge_e": 2.49, "born_charge_11_33_e": [2.64, 2.76], "shift_against_N_pm_per_MV_per_cm": 0.26, "shift_against_N_pm_per_percent_of_strain": 1.02}, "Sc": {"coordination": 4.0, "bond_A": 2.074, "bader_charge_e": 1.88, "born_charge_11_33_e": [3.0, 3.25], "shift_against_N_pm_per_MV_per_cm": 0.44, "shift_against_N_pm_per_percent_of_strain": 2.3}, "In": {"coordination": 4.0, "bond_A": 2.121, "bader_charge_e": 1.5, "born_charge_11_33_e": [2.67, 2.82], "shift_against_N_pm_per_MV_per_cm": 0.38, "shift_against_N_pm_per_percent_of_strain": 1.69}, "N": {"coordination": 3.8, "bond_A": 1.951, "bader_charge_e": -2.27, "born_charge_11_33_e": [-2.76, -2.93]}}, "largest_shear_stress_that_the_held_shape_leaves_GPa": 0.5, "effective_polar_frequency_11_33_per_cm": [609, 493], "ions'_part_of_the_permittivity_33": {"linear": 7.67, "between fields of ±1 MV/cm": 7.66}, "with_the_ions_clamped": {"e33_C_per_m2": -0.52, "C33_GPa": 362}, "ions'_part_of_e33_C_per_m2": {"linear": 3.02, "between strains of ±0.5%": 3.02}}}}, "changes": {"from": "AlN with Sc on 33.3% of the cation sites, stress-free", "the wurtzite phase's static permittivity along c": {"r²SCAN+rVV10": 0.0, "r²SCAN": 0.0, "PBEsol": -0.01, "LDA": -0.02, "HSE06": -0.03, "methods_agree_on_the_sign": "too close to tell"}, "the wurtzite phase's e33, in C/m²": {"r²SCAN+rVV10": -0.02, "r²SCAN": -0.02, "PBEsol": -0.05, "LDA": -0.04, "HSE06": -0.04, "methods_agree_on_the_sign": "yes"}, "the wurtzite phase's d33 with its plane clamped, in pm/V": {"r²SCAN+rVV10": -0.09, "r²SCAN": -0.09, "PBEsol": -0.31, "LDA": -0.29, "HSE06": -0.17, "methods_agree_on_the_sign": "yes"}, "the wurtzite phase's thickness coupling kt², in %": {"r²SCAN+rVV10": -0.3, "r²SCAN": -0.3, "PBEsol": -0.6, "LDA": -0.7, "HSE06": -0.5, "methods_agree_on_the_sign": "yes"}, "the wurtzite phase's C33, in GPa": {"r²SCAN+rVV10": -1, "r²SCAN": -1, "PBEsol": 1, "LDA": 1, "HSE06": 0, "methods_agree_on_the_sign": "too close to tell"}}, "r²SCAN+rVV10_structure_of_the_wurtzite_phase": {"cell_A": [[9.808, 0.0, 0.0], [0.0, 11.325, 0.0], [0.0, 0.0, 10.028]], "fractional_positions": {"Al": "0.9985 0.0112 0.0018; 0.1666 0.2433 0.0005; 0.9971 0.1607 0.2516; 0.9935 0.0069 0.5035; 0.1535 0.2529 0.5029; 0.9947 0.1696 0.7526; 0.1647 0.4111 0.7545; 0.1593 0.9283 0.2557; 0.9914 0.4929 0.5167; 0.9947 0.6676 0.7465; 0.1599 0.9238 0.7514; 0.3337 0.1692 0.2619; 0.5065 0.4093 0.2586; 0.5105 0.2490 0.4995; 0.3392 0.4947 0.0071; 0.5024 0.7468 0.9980; 0.5094 0.9203 0.2589; 0.5133 0.7508 0.5056; 0.5053 0.9122 0.7458; 0.8319 0.2457 0.9993; 0.6687 0.1618 0.2585; 0.6735 0.9987 0.5046; 0.8327 0.2481 0.5052; 0.6739 0.1638 0.7474; 0.8291 0.4115 0.7517; 0.6601 0.4973 0.9986; 0.8339 0.9247 0.2581; 0.6769 0.5019 0.5059; 0.8281 0.7522 0.5129; 0.6716 0.6673 0.7526; 0.8388 0.9235 0.7476", "Sc": "0.1621 0.4067 0.2405; 0.9964 0.4928 0.9779; 0.1629 0.7571 0.9907; 0.1608 0.7557 0.5018; 0.3344 0.9987 0.0053; 0.5021 0.2528 0.0012; 0.3366 0.9991 0.4841; 0.3302 0.1643 0.7348; 0.5054 0.4170 0.7397; 0.3391 0.6729 0.2402; 0.3314 0.4950 0.4871; 0.3362 0.6668 0.7484; 0.6694 0.9996 0.9956; 0.8279 0.4081 0.2482; 0.8307 0.7573 0.9862; 0.6663 0.6689 0.2460", "In": "0.9948 0.6700 0.2568", "N": "0.9964 0.0025 0.1938; 0.1657 0.2284 0.1914; 0.9939 0.1677 0.4428; 0.1443 0.4124 0.4476; 0.9993 0.0077 0.6920; 0.1477 0.2546 0.6913; 0.9989 0.1732 0.9433; 0.1832 0.4056 0.9494; 0.9940 0.4970 0.1821; 0.1683 0.7706 0.2014; 0.9833 0.6569 0.4732; 0.1477 0.9287 0.4420; 0.9977 0.4962 0.7124; 0.1545 0.7587 0.7117; 0.9972 0.6659 0.9335; 0.1543 0.9334 0.9396; 0.3378 0.0030 0.2255; 0.5024 0.2448 0.2131; 0.3307 0.1858 0.4554; 0.5208 0.4119 0.4513; 0.3340 0.9831 0.6948; 0.5160 0.2409 0.6887; 0.3268 0.1689 0.9421; 0.4983 0.4255 0.9447; 0.3461 0.4887 0.2041; 0.5045 0.7691 0.1850; 0.3471 0.6769 0.4540; 0.5214 0.9099 0.4466; 0.3187 0.4923 0.6921; 0.5174 0.7517 0.6931; 0.3413 0.6581 0.9630; 0.5004 0.9024 0.9335; 0.6682 0.0028 0.2061; 0.8320 0.2321 0.1898; 0.6718 0.1626 0.4486; 0.8329 0.4123 0.4585; 0.6704 0.9995 0.6965; 0.8333 0.2485 0.6943; 0.6756 0.1703 0.9348; 0.8131 0.4055 0.9422; 0.6542 0.4924 0.1876; 0.8280 0.7713 0.1923; 0.6723 0.6655 0.4545; 0.8360 0.9167 0.4512; 0.6837 0.5088 0.6935; 0.8323 0.7560 0.7052; 0.6565 0.6581 0.9437; 0.8484 0.9313 0.9333"}}, "run_times": ["one phase's search with PET-MAD, and its r²SCAN+rVV10 relaxations in our DFT code, 2 runs (96 atoms): 123 to 179 s each on 8 vCPUs (AMD EPYC).", "r²SCAN+rVV10 relaxations and responses to fields and strains, for 1 phase, in our DFT code (96 atoms): 62 s on one H200.", "the phases relaxed again in r²SCAN, in our DFT code, with steps from PET-MAD (96 atoms): 39 s on 8 vCPUs (AMD EPYC).", "r²SCAN relaxations and responses to fields and strains, for 1 phase, in our DFT code (96 atoms): 42 s on one H200.", "the phases relaxed again in PBEsol, in our DFT code, with steps from PET-MAD (96 atoms): 46 s on 8 vCPUs (AMD EPYC).", "PBEsol relaxations and responses to fields and strains, for 1 phase, in our DFT code (96 atoms): 42 s on one H200.", "the phases relaxed again in LDA, in our DFT code, with steps from PET-MAD (96 atoms): 57 s on 8 vCPUs (AMD EPYC).", "LDA relaxations and responses to fields and strains, for 1 phase, in our DFT code (96 atoms): 33 s on one H200.", "HSE06 relaxations and responses to fields and strains, for 1 phase, in our DFT code (96 atoms): 123 s on one H200."]}